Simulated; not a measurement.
{"title": "Selective deposition: MoCl₅ [molybdenum pentachloride] on a layer of the inhibitor EtOH [ethanol] on bare Mo(110)", "layer": {"each_molecule_binds_by": "EtOH → C₂H₅O* + ½ H₂", "molecules_in_the_full_cell": 9, "molecules_per_nm2": 5.9, "note": "The layer is taken as given here, whether or not it would form and last at a process's temperature."}, "notation": "A star marks what is bound to the surface, and an inhibitor's group is written as its formula in square brackets.", "series": [{"series": "Selective deposition: MoCl₅ [molybdenum pentachloride] on a layer of EtOH [ethanol] on each surface", "what_changes": "the surface"}, {"series": "Selective deposition: each precursor on a layer of EtOH [ethanol] on bare Mo(110)", "what_changes": "the precursor"}, {"series": "Selective deposition: MoCl₅ [molybdenum pentachloride] on a layer of each inhibitor on bare Mo(110)", "what_changes": "the inhibitor"}], "method": {"slab": "The slab was cut from the bulk crystal, with 4 atomic layers. The lowest 2 are held at the bulk's places. Its pattern was then repeated in a wider cell. Learned potentials proposed the layer's packing. For this record DFT relaxed all but the 44 held atoms of the slab's 160 (Mo₈₈C₁₈H₄₅O₉), in a periodic cell of 12.96 by 13.34 Å at 117° (1.54 nm²) that is 27.5 Å high. Those atoms and that height are the full layer's.", "dft": "Plane-wave PAW DFT, with a cutoff of 540 eV (around which the plane waves fade out), a 2×2 mesh of k-points shifted from Γ by 0.5 and 0.5 of a step, Gaussian smearing of 0.2 eV and a dipole correction. Each gas is one molecule in a box, at the same cutoff. Structures were converged on r²SCAN+rVV10's own forces, to 0.05 eV/Å, or at worst 0.1, unless a doubt says otherwise, by our optimiser, in which a learned potential only chooses the next point. Each energy is then a single point with a search for lower electronic states, magnetic ones included. The values in optB88-vdW and rev-vdW-DF2 are such single points on r²SCAN+rVV10's structures, and not those methods' own minima or saddles.", "search": "The structures were proposed by the potential PET-MAD (PET-MAD-S 1.6, learned from r²SCAN without spin), with D3(BJ) added. For binding, the whole precursor was dropped on the layer from up to 32 starts, and the lowest were briefly annealed with the layer. A reaction's own start counts as bound too, unless the potential's way in to it has a hump that would hinder it. A lower start behind such a hump is noted, or listed as a reaction if it binds by over 1.8 eV. Each search's energies count from the lowest, in DFT, of a few forms of the layer alone, among them any lower one that it had itself made. These reactions were searched, unless a note says otherwise: the sort that is fastest on the clean face and up to two others, at the roomiest places that the layer leaves, and the likeliest of a few sorts of attack on the inhibitor. For each, the precursor was lowered into the layer from up to 32 starts, held with its bonds half made, and annealed. The lowest structures were climbed to saddles, or scanned along those bonds. Where the top was low, the precursor was also drawn back out by stages, to look for a higher point on its way in. DFT then converged the best path's top and its products, but didn't follow the path between them. A saddle has a negative curvature in DFT along the reacting bonds, and may have soft unstable motions besides. Where none was reached, the top is a structure that springs held, without the springs' energy, which can lie above or below the true saddle. Where the way in has a top too, the values are for the one whose free energy at 500 K is estimated to be higher, and each rate takes whichever is higher by its own method and temperature. A second learned potential also annealed some of the best structures, and its structure is used where DFT found that clearly lower. A lower pose or path, or another reaction altogether, may exist.", "states": "All of these are r²SCAN+rVV10's, unless a key names another method. An atom's number is its place in the cell, and a bonded neighbour is any atom within about 1.3 times the sum of the covalent radii, which at a saddle can be a mere contact. Energies count from the surface before the step, with any arriving gas far away. Atoms' moments are Hirshfeld's. The dipole is the whole cell's, and is positive where its positive end is on top. The room above a site is the mean distance to the inhibitors' nearest heavy atom from points 1.5, 3 and 4.5 Å above it, each counted up to 6 Å. Positions are those of the precursor and the atoms that hold it, with the vacuum along +z.", "rates": "Rates are by transition-state theory, from each named method's energies on r²SCAN+rVV10's structures, with a value for each temperature. The spread is the range of the methods' logarithms. rev-vdW-DF2 and optB88-vdW are close kin, so their agreement shows little. Gases are ideal, with their translation, rigid rotation, symmetry number and spin. Vibrations from the clean face are r²SCAN+rVV10's harmonic ones for the same sort of state without the inhibitor, so they leave out any entropy that crowding takes. Estimated vibrations come from a rule of ours, which turns a gas's rigid motions into soft vibrations and is fitted to calculated ones, so their prefactors are only typical ones. On 919 calculated states, most of them outside that fit, it misses the free energy's thermal part by 12% on average (about 13-fold in a rate at 280 °C), and by far more with bulky ligands, so it's shifted to match a like calculated state where there is one. Every site is taken to cover 0.2 nm², to match the calculated one, to ignore its neighbours and to trap each molecule that strikes it while it's empty. Desorption follows from that by detailed balance. “At once” marks a constant over kT/h, about 10¹³ s⁻¹, where this theory fails and no spread is given. A reaction's rate is how fast an unreacted site is converted for good, if that were its only reaction. A product can fall back until its by-product leaves, or until a further step uses it up, which is assumed to take a second. Only the time that a site spends unreacted is counted, so a rate can exceed that step's. A reaction with no barrier, whose product lies below the bound molecule, is taken straight from the gas, with no wait as that molecule, so its rate is an upper limit. The rate includes the wait for a molecule, so it can't exceed the collisions, and methods that all reach that limit may still differ on the barrier. Tunnelling, other conformers and a weakly bound molecule's free gliding are left out, so the spread isn't the whole error. These are single steps on an ideal face, and not rates of growth."}, "known_errors": ["This method's transition states missed our check against measurements: r²SCAN+rVV10 put 18 of 19, mostly of small molecules on silicon and metals, lower against the gas than experiments do, and was off by 0.38 eV on average (76% of their mean size, or 3.7 decades in a rate at 250 °C), and rev-vdW-DF2 by 0.30 eV (59%). A second check judged r²SCAN+rVV10's mean errors by pass marks that we fixed beforehand. Its measurements are mostly of small molecules, and its desorptions mostly of weakly bound ones, near 200 K. The 55 free-energy barriers to desorption from metals were 22% off, mostly too high, which passes, but is no better than guessing one value for all (rev-vdW-DF2 was 30% off, mostly too low, and misses). Without Au and Ag r²SCAN+rVV10's error is 32%, which would miss. The 31 on bare oxides and graphite were 18% off, which passes (rev-vdW-DF2 was 29% off, and misses). The 20 prefactors of desorption were 1.5 decades off, mostly too high, which only just passes, but is no better than guessing one value for all. The 16 free-energy barriers to a first reaction on metals were 26% off, mostly too low, which misses (rev-vdW-DF2 was 26% off, mostly too low, and misses). The 14 free-energy barriers to a layer's decomposition on metals were 51% off, mostly too high, which misses, and is no better than guessing one value for all (rev-vdW-DF2 was 50% off, and misses). The worst was four times too high, in a perfect layer that left its fragments no free site, and 3 more layers gave no value. The 10 chances that a precursor reacts at a collision were 4.2 decades off, too high in 8, which misses, and is no better than guessing one value for all (rev-vdW-DF2 was 4.0 decades off, too high in 8, and misses). About half of those references are our estimates from the dose that saturates a face, whereas the calculation is for its best site. The 12 chances that H₂ or CH₄ reacts at a collision with a metal were 1.6 decades off, too high in 12, which passes (rev-vdW-DF2 was 1.0 decades off, too high in 10, and passes). The 43 full layers' densities were 27% off, which misses. On metals the outcome was right for 42 of 43 molecules that react on heating, and 18 of 27 that leave whole, which misses. Another 5 of its slowest cases hadn't ended. No rate was checked for a precursor of Mo, Ru or Hf, on a native oxide, or for any precursor on a layer.", "The layer is one packing in a small periodic cell, on an ideal slab, and a missing molecule repeats in every cell. A real layer has a range of gaps, and boundaries and dirt, and can spread aside to make room. A co-reactant can also change it, as by hydrolysing a silane's remaining ligands. So these numbers don't say whether a real film grows. No barrier in a layer has been checked against a measurement.", "Forty cases on layers were searched again, from another seed and with twice the effort. In r²SCAN+rVV10, 76 bound states moved by 0.06 eV on average (5% of the binding), and three were lower by 0.2 to 0.9 eV. 126 reactions' tops moved by 0.15 eV (13% of their mean distance from the gas's level): 12 were lower by 0.2 to 1.3 eV, and 14 higher by 0.2 to 1.0. So the fastest rate at 250 °C moved over a hundredfold on 17 of 75 faces. Both searches share their potentials and their rules for sites, and can miss the same path.", "Outside the rates, energies are electronic ones, extrapolated to no smearing, with no zero-point, thermal or entropy terms and no spin–orbit coupling. They hold for this slab and coverage, and the slab's size wasn't varied for this case.", "These are calculated steps on ideal slabs, and no forecast of whether or where a film grows, even where the methods agree. A rule that we built on such steps called 22 of 50 published cases of selective deposition rightly (44%), where always saying “no selectivity” gets 25."], "on_the_full_layer": {"the_layer_alone": {"room_above_the_roomiest_site_Å": 2.5, "work_function_eV": 2.42, "dipole_e_Å": 2.06}, "binding": {"doubts": ["Some of these results are doubtful; see the notes after them."], "value": {"quantity": "adsorption energy of the whole precursor, which is negative where it binds", "eV": {"r²SCAN+rVV10": -2.65, "optB88-vdW": -2.4, "rev-vdW-DF2": -2.12}, "agreement": "The slab's 3 methods with dispersion agree on the sign, and span 0.53 eV, or 20% of r²SCAN+rVV10's value."}, "held_by": "the charge that it has traded with the surface, with no bond or hydrogen bond, going by distances", "shortest_distances_Å": {"its Mo to an inhibitor's H": 2.81}, "height_of_its_Mo_above_the_undisturbed_layer's_highest_heavy_atom_Å": 2.4, "bader_charge_of_the_bound_molecule_e": -0.9, "notes_on_the_results": {"doubts": ["The bound precursor is partly or wholly an ion, with no bond to the face or the layer. Such ions repel, so this binding holds only for about one to a cell, and doesn't show that they would fill the sites. No hybrid checked that transfer of charge, which semilocal functionals tend to overstate."]}}, "reactions": [{"sort": "scission of its Mo–Cl bond", "equation": "MoCl₅ → MoCl₄* + Cl*", "outcome": "No barrier to the change of bonds was calculated, since in the learned potential this path's top lay over 0.4 eV under the gas, and the precursor didn't stay whole at its start.", "doubts": ["Some of these results are doubtful; see the notes after them."], "values": [{"quantity": "reaction energy with all the products on the surface, from the layer and the gas apart", "eV": {"r²SCAN+rVV10": -4.04, "optB88-vdW": -3.22, "rev-vdW-DF2": -3.32}, "agreement": "The slab's 3 methods with dispersion agree on the sign, and span 0.82 eV, or 20% of r²SCAN+rVV10's value."}], "notes": ["In optB88-vdW the atoms' moments differ much from r²SCAN+rVV10's in the products on the surface.", "In rev-vdW-DF2 the atoms' moments differ much from r²SCAN+rVV10's in the products on the surface."], "states": [{"state": "the products on the surface", "energy_eV": -4.04, "lengths_Å": {"Mo161–Cl163": 2.57, "Mo161–Mo75": 2.71, "Cl163–Mo67": 2.64}, "height_of_its_Mo_above_the_undisturbed_layer's_highest_heavy_atom_Å": -2.0, "bonded_neighbours_Å": {"Mo67": "O147 2.22, Cl163 2.64, 10 Mo at 2.65 to 3.20", "Mo75": "Cl163 2.53, 11 Mo at 2.62 to 3.21", "Mo161": "O123 2.08, Cl162 2.44, Cl165 2.46, Cl164 2.50, Cl163 2.57, Mo80 2.58, Mo76 2.68, Mo75 2.71, Mo81 3.44", "Cl163": "Mo75 2.53, Mo161 2.57, Mo67 2.64"}, "bader_charges_e": {"Mo67": 0.3, "Mo75": 0.26, "Mo161": 1.1, "Cl163": -0.63}, "moments_muB": {"cell": 0.72, "Mo67": 0.01, "Mo75": -0.04, "Mo161": 0.73, "Cl163": 0.02}, "work_function_eV": 3.35, "dipole_e_Å": 1.26}], "positions_Å": {"the products on the surface": "Mo67 5.94 6.45 12.70; Mo70 3.30 5.95 12.56; Mo71 7.98 1.62 12.76; Mo74 0.68 5.44 12.83; Mo75 5.65 3.82 12.59; Mo76 5.36 1.10 12.68; Mo80 3.00 3.27 12.57; Mo81 2.63 0.40 12.70; Mo85 0.27 2.62 12.64; Mo161 4.38 2.62 14.65; Cl162 6.70 1.96 14.95; Cl163 5.39 4.98 14.82; Cl164 1.90 2.29 14.68; Cl165 4.28 2.82 17.11; Cl166 2.28 5.43 14.77"}, "notes_on_the_results": {"doubts": ["The search moved inhibitors by up to 1.7 Å across the face, and the energies include that. No barrier to those moves was calculated, so the layer may block more than this shows.", "Bonds that the equation doesn't show have changed in the products on the surface (Mo161–Cl166 parted), and its energy includes that."]}}], "not_searched": ["No further reaction was searched, since in the learned potential the precursor reacts freely with the face itself."], "rates": {"celsius": [250, 400, 550], "gas_pressure_Pa": 10, "log10_collisions_with_a_site_per_second": [4.1, 4.1, 4.0], "the_whole_molecule": {"vibrations": "estimated", "entropy_of_adsorption_J_per_mol_K_at_400_C_and_1_bar": -172, "desorption": {"log10_prefactor_per_second_at_400_C": 16.8, "arrhenius_activation_energy_eV_at_400_C": {"r²SCAN+rVV10": 2.5, "rev-vdW-DF2": 1.97, "optB88-vdW": 2.25}, "log10_rate_constant_per_second": {"r²SCAN+rVV10": [-7.3, -1.9, 1.5], "rev-vdW-DF2": [-2.2, 2.1, 4.8], "optB88-vdW": [-4.9, 0.0, 3.0], "spread": [5.1, 4.0, 3.3]}}, "log10_share_of_sites_taken_if_it_did_not_react": {"r²SCAN+rVV10": [0.0, 0.0, 0.0], "rev-vdW-DF2": [0.0, 0.0, -0.8], "optB88-vdW": [0.0, 0.0, 0.0], "spread": [0.0, 0.0, 0.8]}}, "reactions": [{"equation": "MoCl₅ → MoCl₄* + Cl*", "note": "No barrier was found on the path to its product, so its rate is an upper limit.", "vibrations": "from the clean face and estimated", "log10_chance_that_a_colliding_molecule_reacts_before_it_leaves": {"r²SCAN+rVV10": [0.0, 0.0, 0.0], "rev-vdW-DF2": [0.0, 0.0, 0.0], "optB88-vdW": [0.0, 0.0, -0.1], "spread": [0.0, 0.0, 0.1]}, "log10_rate_per_site_per_second": {"r²SCAN+rVV10": [4.1, 4.1, 4.0], "rev-vdW-DF2": [4.1, 4.1, 4.0], "optB88-vdW": [4.1, 4.1, 4.0], "spread": [0.0, 0.0, 0.0]}}]}}, "on_the_layer_with_one_molecule_missing": {"the_layer_alone": {"room_above_the_roomiest_site_Å": 2.9, "work_function_eV": 2.46, "dipole_e_Å": 2.04}, "binding": {"doubts": ["Some of these results are doubtful; see the notes after them."], "value": {"quantity": "adsorption energy of the whole precursor, which is negative where it binds", "eV": {"r²SCAN+rVV10": -5.56, "optB88-vdW": -4.8, "rev-vdW-DF2": -4.86}, "agreement": "The slab's 3 methods with dispersion agree on the sign, and span 0.76 eV, or 14% of r²SCAN+rVV10's value."}, "held_by": "bonding of its Mo to the face's Mo and bonding of its Cl to the face's Mo", "shortest_distances_Å": {"its Mo to the face's Mo": 2.56}, "height_of_its_Mo_above_the_undisturbed_layer's_highest_heavy_atom_Å": -1.9, "bader_charge_of_the_bound_molecule_e": -2.31, "notes_on_the_results": {"doubts": ["The search met a form of the layer that lies 0.16 eV below the one that it was given, and its energies count from that.", "The search moved inhibitors by up to 2.3 Å across the face, and the energies include that. No barrier to those moves was calculated, so the layer may block more than this shows."]}}, "reactions": [{"sort": "scission of its Mo–Cl bond", "equation": "MoCl₅ → MoCl₄* + Cl*", "outcome": "Its products didn't keep their bonds as DFT relaxed them."}], "not_searched": ["No further reaction was searched, since in the learned potential the precursor reacts freely with the face itself."], "note_on_the_rates": "The bound precursor hardly leaves at these temperatures, so its metal is taken up however slowly it then reacts.", "rates": {"celsius": [250, 400, 550], "gas_pressure_Pa": 10, "log10_collisions_with_a_site_per_second": [4.1, 4.1, 4.0], "the_whole_molecule": {"vibrations": "estimated", "entropy_of_adsorption_J_per_mol_K_at_400_C_and_1_bar": -195, "desorption": {"log10_prefactor_per_second_at_400_C": 18.1, "arrhenius_activation_energy_eV_at_400_C": {"r²SCAN+rVV10": 5.42, "rev-vdW-DF2": 4.72, "optB88-vdW": 4.67}, "log10_rate_constant_per_second": {"r²SCAN+rVV10": [-34.2, -22.5, -15.1], "rev-vdW-DF2": [-27.4, -17.3, -10.9], "optB88-vdW": [-26.9, -16.9, -10.5], "spread": [7.3, 5.6, 4.6]}}, "log10_share_of_sites_taken_if_it_did_not_react": {"r²SCAN+rVV10": [0.0, 0.0, 0.0], "rev-vdW-DF2": [0.0, 0.0, 0.0], "optB88-vdW": [0.0, 0.0, 0.0], "spread": [0.0, 0.0, 0.0]}}}, "notes_on_the_results": {"doubts": ["No reaction with lasting products was found, which doesn't show that there is none."]}}, "run_times": ["annealing of the layer with the learned potential PET-MAD and D3(BJ), 2 runs (152 to 160 atoms): 1,261 to 1,695 s each on 16 vCPUs (AMD EPYC).", "search for the precursor's poses on the layer with the learned potential PET-MAD and D3(BJ), 2 runs (158 to 166 atoms): 590 to 799 s each on 16 vCPUs (Intel Xeon).", "search for the precursor's reaction in the layer with the learned potential PET-MAD and D3(BJ), 2 runs (158 to 166 atoms): 3,137 to 3,889 s each on 16 vCPUs (AMD EPYC, Intel Xeon).", "r²SCAN+rVV10 relaxation of a molecule in the DFT code, with the learned potential PET-MAD choosing the steps (6 atoms): 104 s on 8 vCPUs (AMD EPYC).", "r²SCAN+rVV10 single point of a molecule in the DFT code, with a search for lower electronic states (6 atoms): 59 s on 8 vCPUs (AMD EPYC).", "r²SCAN+rVV10 relaxation, with the learned potential PET-MAD choosing the steps, 6 runs (158 to 166 atoms): 513 to 6,899 s each on 32 vCPUs (AMD EPYC, Intel Xeon).", "anneals by molecular dynamics, and relaxations with a learned potential, and not DFT, 2 runs (158 to 166 atoms): 124 to 236 s each on one shared H100.", "r²SCAN+rVV10 relaxation, with the learned potential PET-MAD choosing the steps, 5 runs (152 to 160 atoms): 66 to 834 s each on 16 vCPUs (AMD EPYC, Intel Xeon).", "r²SCAN+rVV10 single point, with a search for lower electronic states, 2 runs (152 to 160 atoms): 1,079 to 1,095 s each on 16 vCPUs (AMD EPYC).", "r²SCAN+rVV10 single point, with a search for lower electronic states, 3 runs (158 to 166 atoms): 396 to 506 s each on 32 vCPUs (AMD EPYC, Intel Xeon).", "rev-vdW-DF2 single point, with a search for lower electronic states, 3 runs (152 to 160 atoms): 736 to 1,443 s each on 16 vCPUs (AMD EPYC, Intel Xeon).", "optB88-vdW single point, with a search for lower electronic states, 3 runs (152 to 160 atoms): 616 to 1,544 s each on 16 vCPUs (AMD EPYC, Intel Xeon).", "rev-vdW-DF2 single point of a molecule in the DFT code, with a search for lower electronic states (6 atoms): 35 s on 8 vCPUs (AMD EPYC).", "optB88-vdW single point of a molecule in the DFT code, with a search for lower electronic states (6 atoms): 36 s on 8 vCPUs (AMD EPYC).", "rev-vdW-DF2 single point, with a search for lower electronic states, 2 runs (166 atoms): 238 to 661 s each on 32 vCPUs (AMD EPYC, Intel Xeon).", "optB88-vdW single point, with a search for lower electronic states, 2 runs (166 atoms): 296 to 705 s each on 32 vCPUs (Intel Xeon)."]}